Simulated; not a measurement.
{"formula": "CaBiPuO6", "space_group": "P-31c", "property": "magnetic ground state among collinear orders", "method": {"name": "r²SCAN+U (U = 1 eV on Pu)", "program": "dft", "known_error": "Our tests don't give its error for the magnetic order of a compound of Np or Pu, and it can choose the wrong order, or give one to a crystal that really has none."}, "notes": ["The moments are spins alone, and a site's is that within a sphere whose radius is about 0.4 of its atom's shortest bond.", "The values with spin–orbit coupling rest on a further run, with no atom moved and the spins started along c. All the others leave it out. A small change in an actinide's spin doesn't show that the coupling matters little.", "The moments on plutonium are the spins alone, without the orbital moment, which opposes the spin and is usually as large or larger. The real moments on plutonium, and their order, may be quite different, or they may vanish.", "With spin–orbit coupling a gap in r²SCAN+U is usually too narrow, so it needn't be nearer the real one than the gap without."], "caution": "Some of these results are doubtful; see the notes after them.", "values": {"magnetic_order": "antiferromagnetic", "kind_of_order_is_decided_in_this_method": false, "net_moment_μB_per_formula_unit": 0.0, "site_moments_μB": {"Pu": [1.28, -1.28], "O": [0.08, -0.08]}, "with_spin_orbit": {"sizes_of_spin_moments_μB": {"Pu": 1.15}}, "without_it_on_the_same_k_points": {"sizes_of_spin_moments_μB": {"Pu": 1.28}}, "list_of_orders": [{"order": "the ground state's order (spins opposed in 1/3 of the Pu–Pu pairs at 5.76 Å and 2/3 at 5.81 Å)", "energy_meV_per_magnetic_atom": -0.3}, {"order": "spins opposed in half of the Pu–Pu pairs at 5.76 Å and 2/3 at 5.81 Å", "energy_meV_per_magnetic_atom": -0.2}, {"order": "spins opposed in 2/3 of the Pu–Pu pairs at 5.76 Å and 2/3 at 5.81 Å", "energy_meV_per_magnetic_atom": 0.0}, {"order": "parallel spins", "energy_meV_per_magnetic_atom": 0}, {"order": "spins opposed in all of the Pu–Pu pairs at 5.76 Å and none at 5.81 Å", "energy_meV_per_magnetic_atom": 0.1}]}, "structure": {"cell": {"a": 5.814, "c": 9.354}, "sites": [["Ca", "2b", 0, 0, 0], ["Bi", "2c", "1/3", "2/3", 0.25], ["Pu", "2d", "2/3", "1/3", 0.25], ["O", "12i", 0.0427, 0.3761, 0.6336]], "relaxed_in": "r²SCAN+U (U = 1 eV on Pu)", "starting_structure": "a calculated one from the Alexandria database"}, "ground_state": {"method": "r²SCAN+U", "program": "dft", "energy_above_hull_meV_per_atom": 147}, "notes_on_the_results": {"notes": ["By their coarse meshes of k-points, the list's energies can be several meV off.", "The lowest orders that were compared lie within 1 meV per magnetic atom of each other, so in this method the crystal would order only below about 10 K, if at all, unless other pairs of spins couple more strongly.", "The magnetic order is undecided, since the lowest states are too close to rank with confidence. One of them has a net moment of 1.0 μB per formula unit, and the values are for another. Spins are opposed in 1/3 of the Pu–Pu pairs at 5.76 Å and in 2/3 at 5.81 Å. The spins form (100) layers 1.7 to 3.4 Å apart, two up and two down.", "This is the lowest state found from seven collinear starts. The list's distances and energies, per Pu, are from rougher runs with fewer k-points, on the structure relaxed from parallel spins. With the full k-points, and relaxed only where that promised a gain, this state lies 0.3 meV per Pu below parallel spins. Relaxing this order promised next to no gain, so its structure is the one to which the parallel start relaxed. The list leaves out further states, from +0.1 up.", "The electrons with a U may settle in several states, and this is the lowest that a search found in this cell.", "The ground state's band edges weren't searched for again with spin–orbit coupling, so its gap with that may be too wide."]}}